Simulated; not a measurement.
{"formula": "BaSm2CuO5", "space_group": "Pnma", "property": "the electronic and static permittivities, Born charges and optical vibrations at Γ", "method": {"name": "the dielectric response, starting from the crystal as relaxed in PBEsol", "program": "our DFT code", "run_in": "PBEsol", "as_run": ["Our DFT code calculated the response to a field and the vibrations at Γ by perturbation theory in PBEsol, for the relaxed crystal, in its magnetic order and averaged over that order's domains. The k-mesh may be coarse for the vibrations. It wasn't refined further, since a small error in their forces would change the static permittivity by under 4%."], "by_quantity": ["birefringence: PBEsol, of the electrons alone, at long wavelengths; in size", "refractive index: PBEsol, of the electrons alone, at long wavelengths"], "in_general": "Perturbation theory gives the electronic permittivity and, except in most magnets, the Born charges. Where it can't take the ground state's functional, another stands in. Harmonic vibrations give the ions' part. Against measurements, r²SCAN's electronic permittivity was typically 5% off (HSE06's 2%), at worst 31% high or 66% low, and the top frequency 3%. Across 120 crystals, r²SCAN's static permittivity was typically 4% off below 20, and 21% above. Our DFT code gives the electrons' response and force constants. A repeat uses VASP. Our own scripts take slopes where runs give only forces or Berry phases, impose symmetry and sum rules, find the modes, and apply Gonze and Lee's formulas.", "caveats": ["In our tests r²SCAN's ε∞ was 7% above measurement in GaAs, but 29% in Cu₂O, whose band edge has d states.", "Our PAW files hold the 4f electrons of Sm in the core, as those of a trivalent ion, so its 4f moments and levels are left out unless a method treats that shell by name."]}, "caution": "Some of these results are doubtful; see the notes after them.", "values": {"electronic_permittivity": 7.34, "static_permittivity": 23.2, "refractive_index": 2.71, "birefringence": 0.679, "lowest_optical_vibration_at_Γ_in_cm⁻¹": 55, "highest_vibration_at_Γ_without_the_longitudinal_shift_in_cm⁻¹": 581, "highest_vibration_at_Γ_with_the_longitudinal_shift_in_cm⁻¹": 582}, "structure": {"cell": {"a": 12.28, "b": 5.716, "c": 7.247}, "sites": [["Ba", "4c", 0.0932, 0.25, 0.0682], ["Sm", "4c", 0.2117, 0.25, 0.6122], ["Sm", "4c", 0.4253, 0.25, 0.8955], ["Cu", "4c", 0.3392, 0.25, 0.283], ["O", "4c", 0.4023, 0.25, 0.5744], ["O", "8d", 0.0667, 0.5106, 0.6685], ["O", "8d", 0.227, 0.0076, 0.349]], "relaxed_in": "PBEsol", "starting_structure": "a measured one from the Crystallography Open Database"}, "notes_on_the_results": {"notes": ["Our DFT code calculated the response to a field and the vibrations at Γ by perturbation theory in PBEsol, for the relaxed crystal, in its magnetic order and averaged over that order's domains. The k-mesh may be coarse for the vibrations. It wasn't refined further, since a small error in their forces would change the static permittivity by under 4%.", "Electronic permittivity ε∞, with the ions held: 8.60 along a, 8.35 along b and 5.08 along c, with a mean of 7.34. Well below the gap and above the vibrations, the mean gives a refractive index of 2.710, and the birefringence is 0.679. In PBEsol, whose gaps are usually too narrow, the least direct gap is only 0.78 eV, so the index and the figures that follow from it may be too large. In our tests r²SCAN's ε∞ was 7% above measurement in GaAs, but 29% in Cu₂O, whose band edge has d states.", "Born charges in e, as means over directions, with their range over an element's sites: Ba +2.84, Sm +3.81 to +4.23, Cu +1.48, O −2.67 to −2.40.", "Static permittivity, with the ions free and the cell held: 22.4 along a, 25.5 along b and 21.7 along c, with a mean of 23.2. Of the 15.8 that the ions add to the mean, 1.91 comes from the vibration at 76 cm⁻¹ (kinetic energy 51% Ba and 37% O), 1.75 from that at 81 cm⁻¹ (79% Ba and 12% Sm) and 1.56 from that at 193 cm⁻¹ (51% O, 25% Cu and 24% Sm). The lowest vibration that adds 0.1 or more is at 66 cm⁻¹ (86% Ba and 13% Sm), and adds 0.16. The polar vibrations' mean frequency, weighted by what each adds and taken over inverse squares, is 125 cm⁻¹.", "Optical vibrations at Γ, without the longitudinal shift, run from 55 to 581 cm⁻¹, and number 105. The lowest one's kinetic energy is 73% Ba and 21% Sm, and the highest one's 100% O. With the field that a long polar wave brings, the highest frequency in any direction is 582 cm⁻¹."], "on_the_method": {"caveats": ["In PBEsol, whose gaps are usually too narrow, the least direct gap is only 0.78 eV, so the index and the figures that follow from it may be too large."]}}, "run_times": {"this_calculation": ["Our DFT code, PBEsol DFPT Γ-point phonons, permittivity and Born charges with their ground state (72 atoms, 48 k-points, spin-polarised): 15 h on 32 vCPUs (AMD EPYC)."]}}